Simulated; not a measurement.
{"material": "amorphous SiO₂/largely crystalline HfO₂ with an oxide layer of 75% V and 25% Be", "family": "dipole layers between amorphous silica and largely crystalline hafnia", "design": {"dopant": "Be", "codopant": "V", "share": 75}, "added_cations_1e14_per_cm2": {"Be": 1.81, "V": 5.44}, "method": "Learned potentials made this structure. NEP89 quenched the two films, and PET-MAD relaxed them, and then, with every mass set to 25 u, melted the middle of the stack at 5000 K, held it at 3200 K for 4.5 ps, cooled it to 1400 K in 9 ps and then to 100 K, and relaxed it. r²SCAN at 500 eV (PAW, Γ point, dipole correction) then relaxed it for up to 12 steps, towards 0.12 eV/Å. Atoms tagged 0 stayed where the potentials put them, and those tagged 2 moved as one body. The undoped stacks' and crystalline oxides' values were calculated beforehand in the DFT code, with the same PAW files. A threshold shift is the vacuum step of a blank, which is the same stack with a layer of HfO₂, less this stack's.", "check_against_measurements": "This method missed its check: for six elements, differences between mean shifts were 0.32 V off, where 0.25 was allowed and predicting no change gives 0.44. That supports a large change's direction, and not its size. The other quantities are unchecked. No measured shift was compared for Be. No measured shift was compared for V.", "limits": "There is no silicon channel, gate metal or fixed charge, and the layer was put at the interface by hand. The potentials have no explicit long-range electrostatics. PET-MAD's energies favour large dipoles more than r²SCAN's do, so it probably exaggerates differences between layers. The slab's free faces can set its gap. The melt's height is fixed by an assumed volume for each oxide, which the added thickness mostly repeats.", "note": "This is one small glass. Its step scatters from glass to glass by 0.6 to 1.2 V, depending on the layer, so only the mean of many is a prediction. A state's shares are as the DFT code divides it among the atoms, and another division would give other shares.", "zero_of_the_shifts": "The blank only adds HfO₂ to HfO₂, which should shift nothing, yet its vacuum step lies 0.26 ± 0.05 V from that of the stack with no layer, for an unknown cause. So the zero of these shifts is unsure by about that much, and those from the blank were mostly more negative than the measured ones.", "threshold_shift_of_all_cells_V": {"mean": 0.0, "standard_error": 0.072, "cells": 127, "mean_from_the_stack_with_no_layer": 0.265}, "r2SCAN": {"vacuum_step_hafnia_less_silica_eV": -1.522, "slab_gap_eV": 2.502, "highest_filled_state_shares": {"O": 0.96, "Si": 0.01, "Hf": 0.02, "V": 0.01, "Be": 0.0}, "lowest_empty_state_shares": {"O": 0.25, "Si": 0.0, "Hf": 0.02, "V": 0.73, "Be": 0.0}, "threshold_shift_V": 1.068, "largest_force_left_eV_per_angstrom": 0.788, "dopants": {"Be": {"effective_coordination_number": 3.38, "oxygen_bond_angstrom": 1.595, "share_of_its_oxygens_on_Si": 0.5, "share_of_its_oxygens_on_Hf": 0.5}, "V": {"effective_coordination_number": 3.87, "oxygen_bond_angstrom": 1.725, "share_of_its_oxygens_on_Si": 0.13, "share_of_its_oxygens_on_Hf": 0.74}}, "Si_O_Si_bridges": 44, "oxygens_on_one_Si": 8, "O_O_bonds": 0}, "structure_from_the_learned_potentials": {"cell_angstrom": [10.5, 10.5, 30.0], "elements": "O O Si Si Si O O O Si O O Si O O Si O Si O Si Si O O O O O Si O Si O O O O Si O Si Si O O Si O O O O Si O O O O O O Si O O Si O O O O O O Si O Si O Si Si O O O Si Si O O O O O O O Hf O O Hf O Hf O Hf Hf O Hf O Hf Hf O O Hf O O O Hf O O O O O O Hf O O Hf O O Hf O O Hf O Hf O Hf O Hf Hf Hf O Hf O Hf O O O Hf O O O O O O O O O Hf O O Hf O O V V V O O Be O V V Be O O O O O V O O O O O O O", "tags": "1110001110011001101110100001111000000010001001111010111100111110101110002211112111212211122112112221222112211121111121111221221112121211221111121111111111111111111111111", "positions_angstrom": [[6.069, 0.616, 11.111], [9.366, 0.133, 11.279], [0.718, 6.248, 11.021], [5.177, 0.056, 7.088], [10.236, 8.836, 7.473], [8.065, 0.122, 8.787], [1.026, 4.686, 11.277], [1.694, 9.902, 10.549], [5.783, 0.291, 12.678], [1.141, 4.42, 7.867], [4.697, 5.555, 5.907], [1.303, 3.201, 11.835], [4.749, 3.826, 19.741], [2.021, 5.082, 5.502], [1.091, 3.98, 6.301], [1.702, 7.364, 11.606], [4.432, 8.158, 13.072], [6.965, 6.523, 7.05], [8.931, 9.83, 9.926], [4.792, 4.138, 9.569], [1.02, 6.4, 9.437], [5.476, 10.496, 8.65], [7.961, 6.541, 9.437], [4.266, 1.364, 6.688], [8.49, 2.088, 7.058], [3.159, 6.142, 6.033], [2.283, 10.496, 5.717], [5.128, 1.016, 9.879], [1.44, 5.73, 13.815], [1.261, 2.078, 10.613], [5.429, 4.697, 10.94], [9.384, 10.019, 6.678], [2.674, 8.983, 6.231], [4.204, 9.258, 6.808], [2.622, 1.268, 6.701], [8.585, 3.684, 6.714], [8.774, 4.814, 7.894], [2.877, 6.382, 7.62], [2.115, 0.855, 9.92], [6.706, 0.15, 6.481], [2.934, 7.616, 5.349], [1.292, 8.655, 7.062], [0.546, 9.348, 12.81], [8.154, 0.487, 7.209], [1.854, 2.555, 6.122], [8.075, 8.674, 10.67], [3.215, 4.594, 9.497], [5.648, 9.19, 12.91], [2.784, 3.052, 12.496], [9.471, 7.399, 7.281], [3.222, 2.0, 13.676], [7.084, 4.106, 6.123], [7.172, 6.492, 11.905], [9.62, 10.077, 12.811], [5.189, 2.573, 9.47], [4.597, 6.875, 12.101], [10.009, 3.853, 5.868], [5.543, 4.683, 8.271], [3.137, 9.052, 12.732], [9.708, 6.647, 11.413], [8.242, 7.093, 10.899], [5.976, 4.082, 16.312], [1.778, 8.95, 11.873], [2.164, 1.002, 8.26], [5.752, 5.739, 12.118], [2.068, 5.464, 8.683], [8.666, 8.991, 13.632], [3.63, 0.878, 10.421], [4.456, 1.068, 13.198], [8.352, 6.4, 7.913], [6.032, 5.204, 6.797], [10.206, 9.215, 9.054], [9.336, 3.365, 23.007], [1.831, 10.225, 22.388], [9.971, 1.798, 21.115], [3.81, 5.691, 16.967], [7.488, 6.917, 19.31], [1.906, 1.258, 14.184], [3.273, 8.626, 22.836], [10.223, 7.613, 15.21], [7.547, 4.513, 20.819], [0.472, 7.398, 17.179], [9.915, 8.709, 24.651], [5.759, 3.728, 21.519], [1.861, 1.63, 24.313], [3.042, 1.589, 22.65], [3.421, 8.737, 19.047], [5.008, 5.731, 21.792], [8.042, 1.112, 15.076], [4.09, 3.407, 22.802], [8.648, 1.446, 22.802], [0.566, 0.158, 20.717], [2.75, 8.21, 20.926], [6.772, 4.781, 23.547], [5.871, 10.494, 21.697], [4.343, 2.001, 17.597], [9.727, 7.059, 22.765], [7.174, 7.772, 24.578], [5.898, 6.645, 23.626], [7.324, 9.625, 15.777], [9.842, 10.2, 22.511], [1.466, 3.581, 22.513], [1.942, 8.677, 24.466], [6.864, 1.966, 21.913], [9.271, 5.115, 14.174], [0.588, 6.952, 24.226], [1.685, 6.841, 22.528], [4.582, 1.491, 20.962], [8.831, 8.525, 19.312], [4.224, 8.467, 17.199], [1.854, 5.056, 24.536], [3.442, 1.89, 19.328], [8.536, 4.613, 17.204], [4.499, 7.503, 14.577], [7.272, 4.894, 14.979], [0.607, 1.691, 17.566], [8.681, 5.269, 22.767], [2.526, 0.037, 19.351], [3.492, 5.214, 18.919], [8.402, 2.003, 17.11], [1.029, 6.882, 20.56], [2.985, 5.202, 22.827], [0.473, 3.414, 24.207], [0.178, 2.985, 13.007], [8.344, 8.568, 23.173], [9.857, 1.448, 24.494], [6.002, 7.463, 20.602], [1.969, 1.808, 20.898], [7.538, 9.172, 20.802], [7.341, 10.362, 23.17], [8.663, 5.154, 19.256], [9.878, 5.239, 24.548], [2.034, 7.004, 18.734], [5.358, 8.417, 22.389], [7.398, 6.92, 22.15], [5.115, 9.35, 20.02], [3.903, 6.792, 23.888], [4.269, 0.05, 23.074], [2.322, 5.208, 20.736], [0.019, 8.652, 20.506], [0.786, 3.488, 20.495], [9.653, 10.488, 16.049], [4.575, 6.838, 19.374], [0.649, 10.298, 24.1], [6.059, 1.469, 15.689], [10.028, 6.709, 18.994], [0.205, 5.946, 14.788], [8.374, 8.424, 15.334], [3.744, 7.228, 16.124], [0.553, 5.482, 16.44], [3.846, 2.888, 14.929], [0.491, 1.775, 14.063], [2.216, 3.477, 18.964], [5.04, 2.654, 16.151], [0.048, 0.122, 17.442], [9.515, 3.54, 14.004], [7.121, 0.715, 13.412], [5.95, 5.029, 13.556], [2.156, 7.534, 15.893], [7.508, 6.972, 15.3], [9.709, 0.87, 13.782], [9.6, 3.127, 17.088], [10.241, 2.928, 15.488], [9.669, 10.456, 19.024], [10.102, 5.189, 20.987], [9.067, 8.305, 17.302], [9.971, 3.591, 18.919], [1.198, 9.322, 17.527], [8.01, 3.089, 14.422]]}, "structure_after_r2SCAN": {"cell_angstrom": [10.5, 10.5, 30.0], "elements": "O O Si Si Si O O O Si O O Si O O Si O Si O Si Si O O O O O Si O Si O O O O Si O Si Si O O Si O O O O Si O O O O O O Si O O Si O O O O O O Si O Si O Si Si O O O Si Si O O O O O O O Hf O O Hf O Hf O Hf Hf O Hf O Hf Hf O O Hf O O O Hf O O O O O O Hf O O Hf O O Hf O O Hf O Hf O Hf O Hf Hf Hf O Hf O Hf O O O Hf O O O O O O O O O Hf O O Hf O O V V V O O Be O V V Be O O O O O V O O O O O O O", "tags": "1110001110011001101110100001111000000010001001111010111100111110101110002211112111212211122112112221222112211121111121111221221112121211221111121111111111111111111111111", "positions_angstrom": [[6.222, 0.815, 11.037], [9.43, 0.122, 11.25], [0.775, 6.356, 11.032], [5.177, 0.056, 7.088], [10.236, 8.836, 7.473], [8.065, 0.122, 8.787], [1.083, 4.819, 11.399], [1.704, 9.963, 10.537], [5.98, 0.476, 12.604], [1.141, 4.42, 7.867], [4.697, 5.555, 5.907], [1.454, 3.33, 11.863], [4.875, 4.53, 19.759], [2.021, 5.082, 5.502], [1.091, 3.98, 6.301], [1.804, 7.43, 11.612], [4.598, 8.364, 13.029], [6.965, 6.523, 7.05], [8.937, 9.838, 9.911], [4.79, 4.19, 9.583], [1.038, 6.418, 9.441], [5.476, 10.496, 8.65], [8.006, 6.551, 9.445], [4.266, 1.364, 6.688], [8.49, 2.088, 7.058], [3.159, 6.142, 6.033], [2.283, 10.496, 5.717], [5.17, 1.062, 9.854], [1.606, 5.83, 14.235], [1.4, 2.172, 10.665], [5.426, 4.787, 10.946], [9.384, 10.019, 6.678], [2.674, 8.983, 6.231], [4.204, 9.258, 6.808], [2.622, 1.268, 6.701], [8.585, 3.684, 6.714], [8.774, 4.814, 7.894], [2.877, 6.382, 7.62], [2.177, 0.901, 9.928], [6.706, 0.15, 6.481], [2.934, 7.616, 5.349], [1.292, 8.655, 7.062], [0.66, 9.404, 12.827], [8.154, 0.487, 7.209], [1.854, 2.555, 6.122], [8.034, 8.719, 10.649], [3.206, 4.622, 9.525], [5.806, 9.371, 12.735], [2.953, 3.228, 12.491], [9.471, 7.399, 7.281], [3.411, 2.136, 13.627], [7.084, 4.106, 6.123], [7.258, 6.506, 11.912], [9.707, 10.085, 12.778], [5.13, 2.619, 9.458], [4.716, 6.986, 12.196], [10.009, 3.853, 5.868], [5.543, 4.683, 8.271], [3.263, 9.18, 12.661], [9.779, 6.807, 11.39], [8.285, 7.151, 10.888], [6.111, 4.284, 16.264], [1.877, 9.022, 11.863], [2.164, 1.002, 8.26], [5.82, 5.802, 12.134], [2.068, 5.464, 8.683], [8.774, 8.99, 13.58], [3.694, 0.845, 10.436], [4.676, 1.265, 13.156], [8.352, 6.4, 7.913], [6.032, 5.204, 6.797], [10.206, 9.215, 9.054], [9.471, 4.099, 23.037], [1.966, 10.959, 22.418], [10.124, 2.507, 21.144], [4.027, 6.363, 17.004], [7.63, 7.633, 19.334], [2.106, 1.3, 14.01], [3.408, 9.36, 22.866], [10.275, 7.666, 15.31], [7.668, 5.244, 20.847], [0.676, 8.015, 17.178], [10.05, 9.443, 24.681], [5.888, 4.452, 21.543], [1.996, 2.364, 24.343], [3.177, 2.323, 22.68], [3.527, 9.456, 19.05], [5.142, 6.461, 21.824], [8.184, 1.355, 15.055], [4.225, 4.141, 22.832], [8.783, 2.18, 22.832], [0.72, 0.864, 20.743], [2.886, 8.942, 20.955], [6.907, 5.515, 23.577], [6.008, 11.223, 21.717], [4.511, 2.38, 17.672], [9.862, 7.793, 22.796], [7.309, 8.506, 24.608], [6.033, 7.379, 23.656], [7.608, 9.885, 15.688], [9.976, 10.934, 22.541], [1.601, 4.315, 22.543], [2.077, 9.411, 24.496], [6.997, 2.699, 21.94], [9.375, 5.444, 14.124], [0.723, 7.686, 24.256], [1.82, 7.575, 22.558], [4.711, 2.22, 21.005], [8.994, 9.215, 19.292], [4.354, 9.147, 17.199], [1.989, 5.79, 24.566], [3.57, 2.609, 19.376], [8.603, 5.232, 17.292], [4.716, 7.94, 14.608], [7.43, 5.111, 14.934], [0.877, 2.387, 17.602], [8.816, 6.003, 22.798], [2.6, 0.749, 19.444], [3.619, 5.94, 18.944], [8.677, 2.622, 17.042], [1.164, 7.607, 20.6], [3.12, 5.936, 22.857], [0.608, 4.148, 24.237], [0.349, 3.077, 13.075], [8.479, 9.302, 23.203], [9.992, 2.182, 24.525], [6.133, 8.209, 20.618], [2.109, 2.558, 20.941], [7.681, 9.902, 20.782], [7.476, 11.096, 23.201], [8.787, 5.876, 19.29], [10.012, 5.973, 24.578], [2.196, 7.703, 18.786], [5.493, 9.151, 22.419], [7.528, 7.664, 22.18], [5.227, 10.083, 20.039], [4.038, 7.526, 23.918], [4.404, 0.784, 23.104], [2.451, 5.929, 20.768], [0.138, 9.369, 20.552], [0.939, 4.223, 20.536], [9.945, 11.183, 16.094], [4.704, 7.565, 19.41], [0.784, 11.032, 24.131], [6.245, 1.659, 15.759], [10.174, 7.42, 19.055], [0.345, 5.904, 15.183], [8.521, 8.539, 15.31], [3.903, 7.873, 16.148], [0.872, 6.007, 16.912], [3.951, 2.984, 14.943], [0.681, 1.672, 13.744], [2.366, 4.195, 18.985], [5.188, 2.857, 16.154], [0.331, 0.813, 17.486], [9.742, 3.86, 14.05], [7.302, 0.889, 13.376], [6.056, 5.076, 13.562], [2.308, 8.146, 15.857], [7.535, 7.175, 15.359], [9.84, 0.897, 13.724], [9.772, 3.817, 17.218], [10.495, 4.025, 15.638], [9.867, 11.137, 19.0], [10.234, 5.908, 21.037], [9.27, 8.88, 17.266], [10.078, 4.263, 19.009], [1.441, 9.958, 17.569], [8.299, 3.289, 14.433]]}, "run_times": ["melt and quench of 2 cells with the learned potential PET-MAD, 64 runs (169 atoms): 3,076 to 5,686 s each on 4 vCPUs (AMD EPYC, Intel Xeon).", "r²SCAN relaxation, 127 runs (169 atoms): 107 to 1,197 s each on 16 vCPUs (AMD EPYC, Intel Xeon).", "HSE06 single point, 4 runs (169 atoms): 589 to 665 s each on 16 vCPUs (AMD EPYC)."]}